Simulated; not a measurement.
{"material": "amorphous SiO₂/largely crystalline HfO₂ with an oxide layer of 50% Ba and 50% Tl", "family": "dipole layers between amorphous silica and largely crystalline hafnia", "design": {"dopant": "Tl", "codopant": "Ba", "share": 50}, "added_cations_1e14_per_cm2": {"Ba": 3.63, "Tl": 3.63}, "method": "Learned potentials made this structure. NEP89 quenched the two films, and PET-MAD relaxed them, and then, with every mass set to 25 u, melted the middle of the stack at 5000 K, held it at 3200 K for 4.5 ps, cooled it to 1400 K in 9 ps and then to 100 K, and relaxed it. r²SCAN at 500 eV (PAW, Γ point, dipole correction) then relaxed it for up to 12 steps, towards 0.12 eV/Å. Atoms tagged 0 stayed where the potentials put them, and those tagged 2 moved as one body. The undoped stacks' and crystalline oxides' values were calculated beforehand in the DFT code, with the same PAW files. A threshold shift is the vacuum step of a blank, which is the same stack with a layer of HfO₂, less this stack's.", "check_against_measurements": "This method missed its check: for six elements, differences between mean shifts were 0.32 V off, where 0.25 was allowed and predicting no change gives 0.44. That supports a large change's direction, and not its size. The other quantities are unchecked. No measured shift was compared for Ba. No measured shift was compared for Tl.", "limits": "There is no silicon channel, gate metal or fixed charge, and the layer was put at the interface by hand. The potentials have no explicit long-range electrostatics. PET-MAD's energies favour large dipoles more than r²SCAN's do, so it probably exaggerates differences between layers. The slab's free faces can set its gap. The melt's height is fixed by an assumed volume for each oxide, which the added thickness mostly repeats.", "note": "This is one small glass. Its step scatters from glass to glass by 0.6 to 1.2 V, depending on the layer, so only the mean of many is a prediction. A state's shares are as the DFT code divides it among the atoms, and another division would give other shares.", "zero_of_the_shifts": "The blank only adds HfO₂ to HfO₂, which should shift nothing, yet its vacuum step lies 0.26 ± 0.05 V from that of the stack with no layer, for an unknown cause. So the zero of these shifts is unsure by about that much, and those from the blank were mostly more negative than the measured ones.", "threshold_shift_of_all_cells_V": {"mean": -1.198, "standard_error": 0.087, "cells": 123, "mean_from_the_stack_with_no_layer": -0.944}, "r2SCAN": {"vacuum_step_hafnia_less_silica_eV": -0.597, "slab_gap_eV": 3.529, "highest_filled_state_shares": {"Si": 0.01, "O": 0.68, "Hf": 0.02, "Ba": 0.01, "Tl": 0.28}, "lowest_empty_state_shares": {"Si": 0.01, "O": 0.34, "Hf": 0.16, "Ba": 0.12, "Tl": 0.36}, "threshold_shift_V": -0.883, "largest_force_left_eV_per_angstrom": 0.105, "dopants": {"Ba": {"effective_coordination_number": 6.24, "oxygen_bond_angstrom": 2.731, "share_of_its_oxygens_on_Si": 0.43, "share_of_its_oxygens_on_Hf": 0.62}, "Tl": {"effective_coordination_number": 3.15, "oxygen_bond_angstrom": 2.552, "share_of_its_oxygens_on_Si": 0.69, "share_of_its_oxygens_on_Hf": 0.31}}, "Si_O_Si_bridges": 44, "oxygens_on_one_Si": 8, "O_O_bonds": 0}, "structure_from_the_learned_potentials": {"cell_angstrom": [10.5, 10.5, 29.0], "elements": "Si O Si O O O O O O Si O O Si O O O Si O O O Si O O O Si O O O O O Si O Si Si Si Si Si Si O O O O O Si Si O O O Si O O Si O Si Si O O Si O Si O O O O Si O O O O O Si O O Hf O O O O O O O O Hf Hf O Hf O O Hf O O O O O O O O O Hf Hf Hf Hf Hf Hf Hf O Hf O O O O O Hf Hf Hf Hf O O O Hf O O O Hf O O O Hf O O O O O Hf Hf O O O O Hf O Hf O O Ba Tl Ba O Ba Tl O Tl O Ba O O Tl O", "tags": "00101001100001000111111100000101000011100011011011010110011001000110111021122122111211212121211222121211122111121121221122221122221212211212122111111111111111", "positions_angstrom": [[4.132, 8.754, 5.867], [2.688, 8.373, 5.166], [8.886, 10.493, 13.642], [7.721, 10.191, 6.229], [9.742, 0.768, 14.775], [3.812, 10.216, 6.475], [1.936, 1.716, 5.986], [4.152, 2.972, 10.065], [5.589, 8.27, 9.88], [5.612, 3.394, 6.579], [0.353, 2.418, 8.076], [10.269, 0.332, 6.582], [8.254, 7.881, 8.403], [9.323, 2.725, 10.275], [8.756, 3.938, 7.838], [3.432, 5.638, 8.286], [9.342, 2.672, 8.669], [2.163, 1.639, 10.844], [4.755, 0.312, 14.928], [6.429, 3.258, 11.021], [4.256, 9.033, 10.418], [5.771, 5.454, 9.813], [8.347, 3.31, 12.681], [1.594, 6.223, 10.043], [0.407, 1.832, 6.537], [3.043, 1.366, 8.255], [9.001, 9.326, 8.386], [4.945, 4.82, 6.156], [0.233, 7.231, 5.487], [1.178, 6.635, 12.671], [9.237, 6.753, 5.926], [3.111, 8.215, 9.641], [8.638, 3.799, 6.211], [2.546, 6.866, 8.911], [3.883, 5.871, 6.731], [1.753, 7.31, 6.013], [2.029, 5.817, 11.586], [6.69, 3.261, 12.665], [9.604, 9.054, 13.514], [9.83, 2.774, 5.71], [2.514, 5.866, 5.835], [5.71, 3.415, 8.184], [0.296, 2.373, 12.462], [1.862, 2.697, 12.086], [7.04, 8.724, 6.01], [3.628, 6.135, 11.784], [7.371, 10.212, 14.284], [8.46, 1.379, 8.191], [5.528, 3.808, 9.771], [8.796, 0.777, 12.183], [4.424, 7.41, 6.756], [6.324, 6.895, 10.349], [5.634, 8.903, 5.205], [4.566, 7.202, 12.576], [9.309, 2.296, 11.849], [9.16, 6.843, 7.549], [8.917, 5.226, 5.498], [3.422, 1.532, 9.823], [7.862, 7.188, 9.83], [3.354, 1.25, 6.687], [6.888, 8.104, 7.531], [1.866, 4.222, 11.597], [7.098, 3.296, 5.914], [4.581, 2.198, 6.175], [8.854, 0.055, 7.341], [4.233, 0.137, 10.189], [6.229, 1.898, 13.445], [1.863, 7.658, 7.633], [6.119, 6.932, 11.979], [4.138, 8.709, 12.024], [6.255, 0.847, 14.717], [8.114, 7.74, 5.263], [9.231, 1.568, 23.78], [6.877, 1.599, 18.196], [8.173, 6.892, 18.166], [6.422, 1.566, 23.83], [9.232, 5.07, 23.778], [8.155, 8.556, 20.226], [1.492, 3.317, 22.019], [3.987, 8.566, 23.781], [5.4, 8.554, 20.079], [2.971, 3.476, 18.131], [1.634, 8.548, 18.352], [0.026, 10.315, 23.407], [8.104, 5.094, 20.145], [4.28, 3.308, 19.642], [3.982, 1.573, 23.776], [2.948, 6.778, 18.166], [7.86, 1.567, 22.307], [5.685, 10.125, 18.09], [4.023, 6.816, 21.821], [1.679, 8.525, 16.244], [9.238, 8.568, 23.781], [8.152, 3.374, 18.158], [0.418, 6.728, 18.085], [3.979, 5.07, 23.782], [6.421, 5.066, 23.831], [4.017, 3.324, 21.821], [6.859, 5.089, 18.565], [5.276, 6.817, 23.407], [6.868, 8.556, 18.716], [2.611, 5.068, 22.305], [9.53, 3.27, 19.666], [9.56, 6.813, 19.692], [4.246, 6.833, 19.715], [6.742, 3.317, 22.018], [0.029, 6.817, 23.402], [0.164, 1.57, 19.83], [0.41, 10.301, 18.048], [8.123, 1.546, 20.036], [0.141, 5.061, 20.019], [9.268, 3.316, 21.824], [1.596, 5.072, 18.604], [1.646, 1.548, 18.238], [7.859, 5.067, 22.307], [4.269, 10.334, 19.683], [9.271, 10.316, 21.823], [1.173, 5.068, 23.828], [5.404, 5.086, 19.95], [9.559, 10.36, 19.664], [1.172, 1.566, 23.834], [6.428, 8.568, 23.833], [6.746, 10.316, 22.015], [5.272, 3.317, 23.405], [5.675, 3.459, 18.012], [5.694, 6.888, 18.105], [6.747, 6.818, 22.02], [5.279, 10.315, 23.405], [1.495, 10.318, 22.019], [4.022, 10.314, 21.824], [5.428, 1.577, 19.673], [9.272, 6.818, 21.821], [6.694, 1.574, 16.131], [2.614, 8.568, 22.307], [2.608, 1.568, 22.308], [2.923, 1.588, 20.067], [2.874, 5.09, 20.184], [1.498, 6.819, 22.013], [0.448, 3.4, 18.13], [0.022, 3.316, 23.407], [2.965, 10.242, 18.166], [7.864, 8.567, 22.308], [1.179, 8.566, 23.83], [2.874, 8.536, 20.12], [9.538, 8.802, 16.151], [10.115, 3.049, 15.495], [1.841, 0.142, 14.342], [0.136, 8.557, 19.828], [4.348, 8.647, 16.186], [10.402, 8.395, 11.345], [4.548, 7.103, 14.158], [1.852, 6.256, 14.975], [6.027, 4.442, 13.499], [4.064, 3.003, 15.503], [2.722, 2.41, 13.384], [8.187, 10.176, 18.135], [7.124, 6.227, 14.321], [1.864, 1.71, 16.294]]}, "structure_after_r2SCAN": {"cell_angstrom": [10.5, 10.5, 29.0], "elements": "Si O Si O O O O O O Si O O Si O O O Si O O O Si O O O Si O O O O O Si O Si Si Si Si Si Si O O O O O Si Si O O O Si O O Si O Si Si O O Si O Si O O O O Si O O O O O Si O O Hf O O O O O O O O Hf Hf O Hf O O Hf O O O O O O O O O Hf Hf Hf Hf Hf Hf Hf O Hf O O O O O Hf Hf Hf Hf O O O Hf O O O Hf O O O Hf O O O O O Hf Hf O O O O Hf O Hf O O Ba Tl Ba O Ba Tl O Tl O Ba O O Tl O", "tags": "00101001100001000111111100000101000011100011011011010110011001000110111021122122111211212121211222121211122111121121221122221122221212211212122111111111111111", "positions_angstrom": [[4.132, 8.754, 5.867], [2.688, 8.373, 5.166], [8.785, 10.275, 13.379], [7.721, 10.191, 6.229], [9.749, 0.45, 14.486], [3.812, 10.216, 6.475], [1.936, 1.716, 5.986], [4.192, 2.959, 10.087], [5.628, 8.318, 9.903], [5.612, 3.394, 6.579], [0.353, 2.418, 8.076], [10.269, 0.332, 6.582], [8.254, 7.881, 8.403], [9.364, 2.734, 10.261], [8.756, 3.938, 7.838], [3.432, 5.638, 8.286], [9.342, 2.672, 8.669], [2.11, 1.662, 10.728], [4.708, 0.348, 14.653], [6.532, 3.366, 10.909], [4.263, 9.018, 10.439], [5.749, 5.501, 9.706], [8.392, 3.192, 12.645], [1.517, 6.252, 9.98], [0.407, 1.832, 6.537], [3.043, 1.366, 8.255], [9.001, 9.326, 8.386], [4.945, 4.82, 6.156], [0.233, 7.231, 5.487], [1.225, 6.688, 12.615], [9.237, 6.753, 5.926], [3.149, 8.194, 9.625], [8.638, 3.799, 6.211], [2.546, 6.866, 8.911], [3.883, 5.871, 6.731], [1.753, 7.31, 6.013], [1.952, 5.799, 11.508], [6.745, 3.229, 12.539], [9.304, 8.766, 13.165], [9.83, 2.774, 5.71], [2.514, 5.866, 5.835], [5.71, 3.415, 8.184], [0.313, 2.21, 12.425], [1.814, 2.716, 11.964], [7.04, 8.724, 6.01], [3.587, 5.994, 11.628], [7.251, 10.121, 14.002], [8.46, 1.379, 8.191], [5.528, 3.853, 9.736], [8.773, 0.658, 11.965], [4.424, 7.41, 6.756], [6.329, 6.902, 10.308], [5.634, 8.903, 5.205], [4.507, 7.036, 12.48], [9.329, 2.181, 11.791], [9.16, 6.843, 7.549], [8.917, 5.226, 5.498], [3.434, 1.535, 9.815], [7.876, 7.194, 9.83], [3.354, 1.25, 6.687], [6.888, 8.104, 7.531], [1.617, 4.23, 11.472], [7.098, 3.296, 5.914], [4.581, 2.198, 6.175], [8.854, 0.055, 7.341], [4.196, 0.125, 10.241], [6.178, 1.82, 13.104], [1.863, 7.658, 7.633], [6.075, 6.834, 11.924], [4.1, 8.588, 12.02], [6.216, 0.826, 14.413], [8.114, 7.74, 5.263], [9.429, 1.583, 23.354], [7.034, 1.602, 17.803], [8.35, 6.908, 17.745], [6.62, 1.581, 23.404], [9.43, 5.085, 23.351], [8.339, 8.571, 19.798], [1.69, 3.332, 21.592], [4.185, 8.582, 23.355], [5.583, 8.566, 19.662], [3.13, 3.474, 17.734], [1.802, 8.574, 17.978], [0.224, 10.33, 22.98], [8.3, 5.104, 19.711], [4.46, 3.337, 19.229], [4.18, 1.588, 23.35], [3.121, 6.798, 17.763], [8.057, 1.582, 21.881], [5.855, 10.15, 17.695], [4.221, 6.831, 21.395], [1.848, 8.487, 15.847], [9.436, 8.584, 23.354], [8.317, 3.375, 17.736], [0.584, 6.75, 17.68], [4.177, 5.085, 23.355], [6.619, 5.081, 23.405], [4.215, 3.339, 21.395], [7.032, 5.104, 18.149], [5.474, 6.832, 22.981], [7.043, 8.574, 18.304], [2.809, 5.083, 21.879], [9.698, 3.293, 19.246], [9.737, 6.821, 19.277], [4.433, 6.843, 19.296], [6.94, 3.332, 21.591], [0.227, 6.832, 22.976], [0.331, 1.584, 19.417], [0.581, 10.295, 17.654], [8.302, 1.554, 19.616], [0.335, 5.083, 19.614], [9.466, 3.331, 21.397], [1.766, 5.086, 18.19], [1.803, 1.56, 17.864], [8.057, 5.082, 21.88], [4.447, 10.355, 19.267], [9.469, 10.331, 21.397], [1.37, 5.083, 23.402], [5.602, 5.109, 19.544], [9.723, 10.368, 19.238], [1.37, 1.581, 23.408], [6.626, 8.584, 23.406], [6.943, 10.331, 21.588], [5.469, 3.332, 22.978], [5.834, 3.49, 17.605], [5.866, 6.899, 17.688], [6.945, 6.834, 21.594], [5.477, 10.33, 22.979], [1.693, 10.333, 21.592], [4.22, 10.329, 21.398], [5.604, 1.603, 19.265], [9.47, 6.834, 21.394], [6.751, 1.6, 15.75], [2.812, 8.583, 21.881], [2.806, 1.583, 21.881], [3.111, 1.6, 19.656], [3.07, 5.102, 19.755], [1.696, 6.834, 21.586], [0.606, 3.426, 17.732], [0.22, 3.331, 22.981], [3.136, 10.258, 17.751], [8.062, 8.582, 21.882], [1.376, 8.581, 23.404], [3.062, 8.558, 19.698], [9.718, 8.606, 15.791], [10.093, 2.877, 15.244], [1.981, 0.166, 14.051], [0.314, 8.563, 19.433], [4.499, 8.644, 15.848], [10.523, 8.482, 11.168], [4.456, 6.838, 14.049], [1.97, 6.197, 14.883], [6.12, 4.37, 13.45], [4.191, 3.126, 15.213], [2.806, 2.511, 13.165], [8.354, 10.181, 17.709], [7.16, 6.215, 14.214], [1.922, 1.736, 15.929]]}, "run_times": ["melt and quench of 2 cells with the learned potential PET-MAD, 64 runs (158 atoms): 1,939 to 5,186 s each on 4 vCPUs (AMD EPYC, Intel Xeon).", "r²SCAN relaxation, 123 runs (158 atoms): 122 to 1,612 s each on 16 vCPUs (AMD EPYC, Intel Xeon).", "HSE06 single point, 4 runs (158 atoms): 371 to 1,193 s each on 16 vCPUs (AMD EPYC, Intel Xeon)."]}